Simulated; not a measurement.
{"formula": "LiYMg2S4", "space_group": "P2/m", "property": "electric field gradients and quadrupole couplings", "method": {"name": "r²SCAN", "program": "dft", "known_error": "In our tests on 74 crystals, 83 quadrupole couplings of various elements lay typically 10% from the measured ones, and within 25% four times in five, though small ones can be far off."}, "notes": ["The gradients are for atoms at rest. Vzz is the tensor's principal value of largest size. A coupling is the size of eQVzz/h, for the isotope's tabulated quadrupole moment Q (Stone, IAEA, INDC(NDS)-0833, 2021). A site's number counts its element's sites in the structure's order.", "The remaining notes are on the crystal's structure and ground state.", "The gap in r²SCAN is typically 20 to 30% too narrow, by our tests."], "structure": {"cell": {"a": 6.446, "b": 3.806, "c": 6.502, "beta": 108.39}, "sites": [["Li", "1a", 0, 0, 0], ["Y", "1e", 0.5, 0.5, 0], ["Mg", "1f", 0, 0.5, 0.5], ["Mg", "1g", 0.5, 0, 0.5], ["S", "2m", 0.2424, 0, 0.7431], ["S", "2n", 0.2543, 0.5, 0.2662]], "relaxed_in": "r²SCAN", "starting_structure": "a calculated one from the Alexandria database"}, "values": {"sites": {"Li": {"Vzz_1e21_V_per_m2": 0.016, "asymmetry": 0.25, "isotope": "7Li", "quadrupole_coupling_size_MHz": 0.015, "highest_NQR_line_MHz": 0.008}, "Y": {"Vzz_1e21_V_per_m2": -3.15, "asymmetry": 0.1}, "Mg1": {"Vzz_1e21_V_per_m2": -1.02, "asymmetry": 0.11, "Vzz_axis": "towards a neighbouring S", "isotope": "25Mg", "quadrupole_coupling_size_MHz": 4.89, "highest_NQR_line_MHz": 1.46}, "Mg2": {"Vzz_1e21_V_per_m2": 0.4, "asymmetry": 0.38, "Vzz_axis": "towards a neighbouring S", "isotope": "25Mg", "quadrupole_coupling_size_MHz": 1.91, "highest_NQR_line_MHz": 0.557}, "S1": {"Vzz_1e21_V_per_m2": -1.51, "asymmetry": 0.01, "isotope": "33S", "quadrupole_coupling_size_MHz": 2.54, "highest_NQR_line_MHz": 1.27}, "S2": {"Vzz_1e21_V_per_m2": -0.8, "asymmetry": 0.35, "isotope": "33S", "quadrupole_coupling_size_MHz": 1.35, "highest_NQR_line_MHz": 0.687}}}, "ground_state": {"method": "r²SCAN", "program": "dft", "energy_above_hull_meV_per_atom": 26, "magnetic_order": "none"}, "run_times": {"this_property": ["r²SCAN single point with electric field gradients (8 atoms, 250 k-points): 17 s on 4 vCPUs (Intel Xeon)."]}}